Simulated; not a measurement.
{"formula": "CdPd3O4", "space_group": "Pm-3n", "property": "surface energy and work function", "of": {"face": "(1 0 0)", "termination": "half a plane of CdPd2, with PdO4 at 1.44 Å beneath it as cut"}, "method": {"name": "r²SCAN on a slab", "program": "dft", "known_error": "In our r²SCAN tests, work functions were 0.2 eV too low on average and up to 0.7 (37 faces of 16 crystals), and five elements' mean surface energies within 21% of measurement; compounds' are untested."}, "notes": ["The surface stress is rough: in our test on one face of a metal, it went from 0.8 to 1.9 N/m with the mesh and the thickness.", "The cut leaves half of one plane on each side, and a face that ends in a whole plane can have very different values.", "The cut breaks 12.1 Cd–O (2.49 Å), 12.1 Pd–O (2.04 Å) and 9.0 Pd–Pd (2.88 Å) bonds per nm², for the two new faces together.", "The slab is bare and stoichiometric. A learned potential (PET-OMat) chose its cut and starting positions, from which r²SCAN relaxed it. A reconstruction may have been missed, and no other thickness was tried."], "caution": "Some of these results are doubtful; see the notes after them.", "structure": {"cell": {"a": 5.758}, "sites": [["Cd", "2a", 0, 0, 0], ["Pd", "6c", 0.25, 0, 0.5], ["O", "8e", 0.25, 0.25, 0.25]], "relaxed_in": "r²SCAN", "starting_structure": "a measured one from the Crystallography Open Database", "slab": {"atoms": 64, "thickness_A": 11.5, "surface_cell": {"a": 8.14, "b": 8.14, "gamma": 90.0}}}, "values": {"surface_energy_J_per_m2": 1.64, "work_function_eV": 4.3, "tensile_surface_stress_averaged_over_directions_N_per_m": 1.0, "outer_atoms_move_out_from_slab_middle_A": {"Cd": -0.26, "Pd": -0.73}}, "ground_state": {"method": "r²SCAN", "program": "dft", "energy_above_hull_meV_per_atom": 0, "magnetic_order": "none"}, "notes_on_the_results": {"notes": ["Relaxing forms new Pd–O bonds of 2.09 Å in place of severed ones.", "It moves Pd atoms by up to 1.8 Å, so the values are of a face that has rearranged, and may no longer end as it was cut.", "The remaining notes are on the crystal's structure and ground state.", "The ground state's bands, in r²SCAN, touch or overlap only slightly, and that functional can close a real gap."]}, "run_times": {"this_property": ["The learned potential PET-OMat, first guess at the structure, which DFT may not use (16 atoms): 12 s on 4 vCPUs (Intel Xeon).", "The learned potential PET-OMat, screening and relaxations of candidate slabs, 4 runs (at most 112 atoms): from 58 s (1 face) to 6.3 min (7 faces) on 16 vCPUs, summing to 13 min.", "r²SCAN relaxation in a fixed cell, 4 runs (cell with vacuum): from 1.7 min (48 atoms, 35 k-points, 6 steps) to 11 min (96 atoms, 16 k-points, 6 steps) on 16 vCPUs (Intel Xeon), summing to 17 min.", "r²SCAN single point, 6 runs: from 32 s (64 atoms, 49 k-points, cell with vacuum) to 11 min (96 atoms, 36 k-points, cell with vacuum) on 16 vCPUs, summing to 19 min.", "r²SCAN single point, 2 runs (16 atoms): 2.9 min (980 k-points) and 3.4 min (1,120 k-points) on 4 vCPUs (Intel Xeon).", "Together these used 14 vCPU-hours.", "These runs were for 4 cuts of its faces together."]}}